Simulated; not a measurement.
{"formula": "NaP2Po", "space_group": "P2_1/m", "property": "relaxed structure and formation energy", "method": {"name": "r²SCAN+rVV10", "program": "our DFT code", "known_error": "On compounds with a large volume per atom in our tests, it missed measured formation enthalpies by 0.06 eV per atom and volumes by 1.7% on average."}, "notes": ["A learned potential took the relaxation's first steps, and DFT finished it. No distortion of lower symmetry was looked for, except any that an order of spins or orbitals brings, so the crystal may be unstable against one.", "The values with spin–orbit coupling rest on a further run, with no atom moved. All the others leave it out. In our tests on six compounds, our DFT code and VASP differed by 0.01 eV per atom on average in the coupling's effect on the formation energy.", "The hull is built from a list of measured and predicted phases of these elements, in the same method. Most of those were relaxed by a learned potential and then loosely by DFT, which in a few left the potential's cell as it was.", "Without spin–orbit coupling, which lowers free atoms of Tl, Pb, Bi and Po, the cohesive energy is too high.", "The density takes Po's mass number as 209.", "A label such as Na1 counts that element's sites, in the structure's order.", "Our list of phases has no other structure of this formula, so none was compared.", "Nearly all the compounds of Po from which the hull is built are copies of like elements' compounds, so a missing competing phase is likelier than usual.", "Polonium has no stable isotope, so this crystal is radioactive.", "Without spin–orbit coupling, the gap in r²SCAN+rVV10 of a compound of Pb, Bi or Po can be far wider than the real one, as it is in PbTe and Bi₂Te₃.", "With spin–orbit coupling a gap in r²SCAN+rVV10 is usually too narrow, so it needn't be nearer the real one than the gap without."], "caution": "Some of these results are doubtful; see the notes after them.", "structure": {"cell": {"a": 6.403, "b": 6.522, "c": 10.005, "beta": 93.08}, "sites": [["Na", "2e", 0.037, 0.25, 0.1199], ["Na", "2e", 0.2493, 0.25, 0.5015], ["P", "2e", 0.4614, 0.25, 0.7856], ["P", "2e", 0.4947, 0.25, 0.2022], ["P", "4f", 0.3747, -0.0019, 0.9189], ["Po", "2e", 0.7337, 0.25, 0.4323], ["Po", "2e", 0.8656, 0.25, 0.7658]], "relaxed_in": "r²SCAN+rVV10", "before_relaxation": {"source": "a guess, made by putting other elements into another crystal's structure, with its cell estimated from like compounds, by learned potentials and a fit to DFT's volumes", "space_group": "P2_1/m", "cell": {"a": 6.485, "b": 6.563, "c": 9.949, "beta": 94.3}, "sites": [["Na", "2e", 0.037, 0.25, 0.1108], ["Na", "2e", 0.2565, 0.25, 0.5036], ["P", "2e", 0.4677, 0.25, 0.7843], ["P", "2e", 0.4976, 0.25, 0.2004], ["P", "4f", 0.3731, 0.0014, 0.9174], ["Po", "2e", 0.7348, 0.25, 0.4293], ["Po", "2e", 0.8686, 0.25, 0.7775]]}}, "values": {"formation_energy_eV_per_atom": -0.351, "energy_above_hull_meV_per_atom": 21, "cohesive_energy_eV_per_atom": 3.02, "band_gap_eV": 0.42, "gap_is_direct": false, "least_direct_gap_eV": 0.87, "density_g_per_cm3": 4.68, "volume_Å3_per_atom": 26.07, "magnetic_order": "none", "formation_energy_with_spin_orbit_eV_per_atom": -0.329, "band_gap_with_spin_orbit_eV": 0.31, "least_direct_gap_with_spin_orbit_eV": 0.71, "dimensions_of_bonding": 3, "is_polar": false, "nearest_neighbours_Å": {"P–P": 2.21, "P–Po": 2.61, "Na–P": 3.0}, "neighbours": {"Na1": "5 P (1 at 3.00, 2 at 3.10 and 2 at 3.45 Å) [1 more P at 3.61 Å]", "Na2": "2 P at 3.08 and 3.46 Å and 4 Po (1 at 3.21, 2 at 3.33 and 1 at 3.34 Å)", "P1": "2 P at 2.21 Å (96° apart), 1 Po at 2.61 Å and 1 Na at 3.08 Å", "P2": "2 P at 2.21 Å (94° apart), 1 Po at 2.69 Å and 2 Na at 3.00 and 3.46 Å", "P3": "3 P (2 at 2.21 and 1 at 2.22 Å) and 2 Na at 3.10 and 3.45 Å", "Po1": "1 P at 2.69 Å, 4 Na (1 at 3.21, 2 at 3.33 and 1 at 3.34 Å) and 1 Po at 3.40 Å", "Po2": "1 P at 2.61 Å and 1 Po at 3.40 Å (P–Po–Po 83°) [3 more P at 3.81 to 3.89 Å]"}, "shortest_distances_of_other_pairs_Å": {"Na–Na": 3.98}, "lowest_mixture_of_other_formulas": [{"formula": "NaP15", "space_group": "P-1", "share_of_atoms": 0.533, "formation_energy_eV_per_atom": -0.103, "structure_is_from": "the Materials Project"}, {"formula": "Na2Po", "space_group": "Fm-3m", "share_of_atoms": 0.24, "formation_energy_eV_per_atom": -0.943, "structure_is_by_analogy": true}, {"formula": "NaPo3", "space_group": "Im-3m", "share_of_atoms": 0.227, "formation_energy_eV_per_atom": -0.4, "structure_is_by_analogy": true}], "energy_above_that_mixture_meV_per_atom": 21}, "notes_on_the_results": {"notes": ["With a gap as narrow as this crystal's, r²SCAN+rVV10 can put the wrong valley lowest, as it does in Ge.", "Through its 5 P, Na1 shares edges with 2 Na, and a corner with 1 Na (Na–P–Na 76°). Through its 2 P, Na2 shares a corner with 1 Na (Na–P–Na 76°). That count leaves out Po.", "The formation energy is relative to bcc Na, black P (measured enthalpies usually start from red P or else from white P, which lies higher) and simple cubic Po.", "The relaxed crystal is itself among the listed phases, one built by analogy with a form of KP₂Te.", "No moments survive from a start with parallel spins.", "The band gap is indirect, from a point near k = (0.1, 0.01, 0.41) to the zone-boundary point k = (0.5, 0, −0.5). The least direct gap lies at the zone-boundary point k = (0.5, 0, −0.5). Here k is in the reciprocal axes of the conventional cell.", "Spin–orbit coupling changes the gap by at most a third, and on average narrows the direct gaps by under a third of the least one, so the bands are taken not to be inverted by it."]}, "run_times": {"relaxation_and_ground_state": ["The learned potential PET-MAD, first guess at the structure, which DFT may not use (16 atoms): 17 s on 4 vCPUs (AMD EPYC).", "Our DFT code, r²SCAN+rVV10 single point, 2 runs (16 atoms): 35 s (36 k-points) and 93 s (24 k-points, spin-polarised) on 4 vCPUs (Intel Xeon).", "Our DFT code, r²SCAN+rVV10 single point (16 atoms, 90 k-points): 18 s on 16 vCPUs (Intel Xeon).", "Our DFT code, r²SCAN+rVV10 relaxation (16 atoms, 48 k-points, 20 steps): 3.5 min on 16 vCPUs (Intel Xeon).", "Our DFT code, r²SCAN+rVV10 single point with band energies, 4 runs (16 atoms, 60 k-points): from 10 s (bands at 27 k-points) to 49 s (bands at 126 k-points) on 16 vCPUs, summing to 93 s.", "Our DFT code, r²SCAN+rVV10+SOC single point with band energies, 2 runs (16 atoms, 36 k-points): 97 s (bands at 13 k-points) and 20 min (with a search for the band edges over many further k-points) on 16 vCPUs (Intel Xeon).", "Together these used 7.2 vCPU-hours."]}}